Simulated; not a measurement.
{"formula": "GdAsTe", "space_group": "Pnma", "property": "magnetic ground state among collinear orders", "method": {"name": "r²SCAN+rVV10", "program": "dft", "known_error": "On compounds whose moments are Gd's in our tests, it told rightly whether a magnet has a net moment or is an antiferromagnet in 74 of 88, and gave a net moment to 14 of the 68 antiferromagnets. Its competing phases and elements may have used one too. Put on one zero, their energies agreed within 0.13 meV per atom in nine of ten, but about one magnetic run in fifty ended in another state."}, "notes": ["The moments are spins alone, and a site's is that within a sphere whose radius is about 0.4 of its atom's shortest bond.", "The values with spin–orbit coupling rest on a further run, with no atom moved and the spins started along c. All the others leave it out."], "caution": "Some of these results are doubtful; see the notes after them.", "structure": {"cell": {"a": 7.58, "b": 4.061, "c": 9.965}, "sites": [["Gd", "4c", 0.2296, 0.25, 0.1582], ["As", "4c", 0.0948, 0.25, 0.4609], ["Te", "4c", 0.0862, 0.25, 0.8511]], "relaxed_in": "r²SCAN+rVV10", "starting_structure": "a measured one from the Crystallography Open Database"}, "values": {"magnetic_order": "antiferromagnetic", "kind_of_order_is_decided_in_this_method": true, "net_moment_μB_per_formula_unit": 0.0, "site_moments_μB": {"Gd": [7.05, -7.05]}, "with_spin_orbit": {"sizes_of_spin_moments_μB": {"Gd": 7.02}}, "without_it_on_the_same_k_points": {"sizes_of_spin_moments_μB": {"Gd": 7.05}}, "list_of_orders": [{"order": "the ground state's order (spins opposed in none of the Gd–Gd pairs at 4.06 Å, all at 4.21 Å, all at 5.12 Å and all at 5.85 Å)", "energy_meV_per_magnetic_atom": -6.4}, {"order": "spins opposed in none of the Gd–Gd pairs at 4.06 Å, half at 4.21 Å, none at 5.12 Å and half at 5.85 Å", "energy_meV_per_magnetic_atom": -4.6}, {"order": "spins opposed in all of the Gd–Gd pairs at 4.06 Å, none at 4.21 Å, half at 5.12 Å and all at 5.85 Å", "energy_meV_per_magnetic_atom": -2.9}, {"order": "spins opposed in none of the Gd–Gd pairs at 4.06 Å, half at 4.21 Å, half at 5.12 Å and half at 5.85 Å", "energy_meV_per_magnetic_atom": -2.5}, {"order": "parallel spins", "energy_meV_per_magnetic_atom": 0}]}, "ground_state": {"method": "r²SCAN+rVV10", "program": "dft", "energy_above_hull_meV_per_atom": 0}, "notes_on_the_results": {"notes": ["By their coarse meshes of k-points, the list's energies can be several meV off.", "Spins are parallel out to 4.06 Å, and opposed in all of the Gd–Gd pairs at 4.21 Å and in all at 5.12 Å. The spins form alternating (100) layers, 3.8 Å apart.", "This is the lowest state found from ten collinear starts. The list's distances and energies, per Gd, are from rougher runs with fewer k-points, on the structure relaxed from parallel spins. With the full k-points, and relaxed only where that promised a gain, this state lies 6.4 meV per Gd below parallel spins. Relaxing this order promised next to no gain, so its structure is the one to which the parallel start relaxed. The list leaves out further states, from −2.1 up.", "In r²SCAN+rVV10, a gap as narrow as this crystal's is often half the real one, or less."]}}